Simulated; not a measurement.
{"material": "amorphous Si₉₄Al₆ oxynitride with 87% N", "family": "silicate glasses and oxynitrides", "design": {"base": "Si", "second": "Al", "second_percent": 6, "third": null, "third_percent": 0, "fourth": null, "fourth_percent": 0, "nitrogen": 87}, "nominal_atomic_percent": {"Al": 2.53, "N": 50.33, "O": 7.52, "Si": 39.62}, "method": "One cell of this glass, which learned potentials quenched from the melt and DFT then relaxed. One cell's values scatter about the glass's. Springs kept the hot anions from pairing. So fast a quench leaves more disorder than a real glass has, and the composition may really crystallise or unmix. VASP then calculated the cells in r²SCAN+rVV10 at one k-point, without spin. A cell counts as relaxed if no force is over 0.15 eV/Å. A learned potential proposes how the ions follow a strain or a field, and directions in which it slides are pinned. That can leave one cell's modulus a fifth too high. The moduli are Voigt's averages, an upper bound. Neighbours are counted within 1.32 times the cation's usual distance to its three nearest anions, and their means are over the cations. The mean bond length averages each kind of bond's median. The formation energy is from the elements' crystals and molecules, whose runs had their own cutoff and k-meshes, with no correction. The electrons' responses are plain r²SCAN's. The spectrum is of independent electrons on a finer mesh, with the empty bands raised by HSE06's shift. Tauc's line is fitted where α is 30,000 to 200,000 per cm, and no gap is given where it ends well below the cells' lowest transitions. The index is at 633 nm, from ε∞ in a finite field, with that spectrum's dispersion.", "check_against_measurements": {"summary": "Against measurements on dense films and bulk glasses of oxides and oxynitrides, this method's mean error, and its root-mean-square error in a change, were: density 1% low and 5% (45 cases); Young's modulus 18% low and 21% (29 cases); index 1% high and 3% (34 cases); dielectric constant κ 3% low and 37% (76 cases); Tauc gap 13% low and 23% (31 cases, and 1 with no value). Over amorphous materials of all sorts, they were 1% high and 2% for 50 bond lengths, and 1% high and 13% for 53 coordination numbers. No formation energy or thermal conductivity was compared.", "properties": {"density": {"bar": "met", "least_change_taken_as_resolved": "12%"}, "Young's modulus": {"bar": "missed, with an error in a change of 21% (23% among films), against a bar of 11% and 64% for predicting no change", "least_change_taken_as_resolved": "26%"}, "refractive index": {"bar": "missed, with an error in a change of 4.1% among films, against a bar of 3.5% and 19% for predicting no change", "least_change_taken_as_resolved": "7%"}, "dielectric constant κ": {"bar": "missed, with an error in a change of 37% (45% among films), against a bar of 15% and 90% for predicting no change", "least_change_taken_as_resolved": "45%"}, "Tauc gap": {"bar": "missed, with an error in a change of 23%, against a bar of 9% and 39% for predicting no change", "least_change_taken_as_resolved": "26%"}, "mean bond length": {"bar": "missed, with an error in a change of 2.7% among films, against a bar of 2% and 22% for predicting no change", "least_change_taken_as_resolved": "4%"}, "mean coordination number": {"bar": "missed, with an error in a change of 13% (15% among films), against a bar of 10% and 69% for predicting no change", "least_change_taken_as_resolved": "17%"}}}, "atoms_in_the_cell": {"Al": 2, "N": 50, "O": 8, "Si": 40}, "density_g_per_cm3": 2.987, "youngs_modulus_gpa": 217.216, "mean_coordination": 3.976, "mean_bond_length_angstrom": 1.735, "formation_energy_ev_per_atom": -1.251, "bulk_modulus_gpa": 137.849, "shear_modulus_gpa": 87.773, "failures": [], "structure_from_the_learned_potential": {"cubic_cell_side_angstrom": 10.38, "positions_angstrom": {"Al": [[6.425, 8.322, 7.174], [4.417, 0.372, 8.427]], "N": [[4.151, 0.162, 4.5], [9.582, 9.165, 0.5], [8.224, 9.782, 3.441], [3.664, 6.929, 2.987], [1.637, 1.991, 4.395], [9.301, 1.812, 4.406], [4.373, 9.182, 1.618], [9.129, 1.511, 1.625], [5.232, 9.819, 6.925], [0.151, 1.573, 6.863], [4.756, 3.907, 1.319], [6.176, 1.955, 5.161], [4.042, 2.57, 3.571], [2.103, 9.61, 3.137], [7.896, 8.844, 8.249], [0.549, 7.106, 6.584], [9.593, 9.241, 5.639], [8.431, 3.313, 7.713], [5.26, 1.836, 7.757], [0.85, 2.142, 9.934], [3.263, 3.292, 9.254], [10.105, 6.271, 1.643], [4.117, 5.762, 9.547], [5.516, 4.84, 3.996], [2.57, 4.779, 4.43], [6.892, 5.008, 9.641], [1.817, 4.508, 0.603], [3.055, 1.306, 1.163], [2.227, 10.241, 6.036], [2.942, 5.924, 6.906], [7.208, 3.178, 3.119], [5.459, 6.986, 7.872], [8.824, 6.947, 4.097], [9.783, 4.111, 2.728], [2.968, 3.185, 6.466], [0.212, 4.101, 5.806], [8.972, 5.69, 7.825], [1.087, 4.763, 8.225], [0.253, 9.726, 8.165], [0.357, 7.33, 9.499], [7.187, 9.771, 0.849], [8.711, 1.181, 9.285], [5.552, 1.197, 2.187], [1.821, 9.775, 0.229], [9.455, 3.939, 10.345], [8.04, 7.307, 0.053], [3.264, 8.069, 5.333], [7.409, 5.484, 2.002], [2.648, 0.743, 8.474], [8.023, 0.617, 6.602]], "O": [[7.004, 8.35, 5.533], [7.818, 4.431, 5.462], [5.132, 0.157, 9.929], [5.264, 4.341, 7.504], [1.01, 7.448, 4.061], [5.523, 6.846, 0.914], [2.872, 8.123, 7.983], [6.274, 7.88, 3.111]], "Si": [[1.378, 0.454, 7.389], [8.957, 5.705, 2.822], [1.545, 3.661, 9.447], [3.944, 5.513, 3.941], [6.956, 6.181, 0.542], [0.598, 9.063, 9.699], [2.83, 9.971, 1.599], [4.969, 7.715, 2.16], [2.255, 7.423, 6.562], [5.586, 10.302, 1.043], [0.168, 6.277, 8.117], [3.775, 6.738, 8.207], [1.873, 4.575, 6.622], [3.872, 9.598, 5.865], [8.972, 1.726, 7.739], [8.431, 4.463, 9.017], [6.173, 4.361, 2.415], [8.57, 10.245, 1.753], [2.15, 1.054, 10.071], [9.555, 2.112, 10.378], [2.902, 3.142, 4.691], [0.197, 4.65, 1.22], [4.234, 2.316, 1.892], [2.379, 0.435, 4.406], [5.628, 5.457, 8.613], [4.169, 3.122, 7.735], [8.782, 0.233, 4.887], [9.115, 9.549, 7.309], [7.972, 8.957, 9.946], [3.557, 4.494, 0.135], [2.502, 8.024, 3.79], [9.046, 4.441, 6.573], [8.862, 2.65, 2.922], [6.197, 1.034, 6.639], [10.136, 7.653, 5.091], [7.542, 8.187, 4.045], [0.257, 2.418, 5.35], [5.176, 1.334, 3.883], [6.655, 3.595, 4.7], [9.662, 7.343, 0.459]]}}, "structure_relaxed_by_dft": {"cubic_cell_side_angstrom": 10.37, "positions_angstrom": {"Al": [[6.417, 8.315, 7.166], [4.416, 0.373, 8.408]], "N": [[4.143, 0.163, 4.495], [9.58, 9.156, 0.498], [8.213, 9.77, 3.436], [3.649, 6.922, 2.967], [1.637, 1.994, 4.393], [9.282, 1.812, 4.407], [4.366, 9.181, 1.612], [9.12, 1.509, 1.625], [5.226, 9.814, 6.915], [0.147, 1.567, 6.853], [4.753, 3.912, 1.322], [6.178, 1.943, 5.159], [4.045, 2.571, 3.57], [2.096, 9.604, 3.124], [7.885, 8.829, 8.235], [0.542, 7.099, 6.579], [9.588, 9.231, 5.629], [8.418, 3.308, 7.7], [5.275, 1.841, 7.765], [0.848, 2.134, 9.924], [3.263, 3.292, 9.257], [10.092, 6.268, 1.651], [4.114, 5.767, 9.541], [5.502, 4.841, 3.999], [2.568, 4.78, 4.445], [6.879, 4.987, 9.644], [1.811, 4.5, 0.607], [3.053, 1.305, 1.162], [2.23, 10.229, 6.026], [2.928, 5.924, 6.911], [7.195, 3.172, 3.119], [5.46, 6.978, 7.868], [8.809, 6.944, 4.099], [9.765, 4.105, 2.731], [2.978, 3.185, 6.465], [0.208, 4.104, 5.805], [8.96, 5.684, 7.826], [1.087, 4.754, 8.22], [0.252, 9.716, 8.157], [0.37, 7.318, 9.494], [7.182, 9.751, 0.85], [8.691, 1.181, 9.278], [5.547, 1.195, 2.176], [1.83, 9.764, 0.216], [9.447, 3.935, 10.336], [8.045, 7.288, 0.042], [3.264, 8.042, 5.315], [7.406, 5.483, 2.003], [2.651, 0.75, 8.461], [8.014, 0.607, 6.596]], "O": [[6.989, 8.359, 5.527], [7.808, 4.432, 5.452], [5.128, 0.133, 9.904], [5.258, 4.338, 7.502], [1.008, 7.433, 4.056], [5.527, 6.854, 0.906], [2.887, 8.13, 7.965], [6.256, 7.879, 3.111]], "Si": [[1.379, 0.451, 7.377], [8.942, 5.697, 2.828], [1.538, 3.655, 9.439], [3.935, 5.524, 3.949], [6.955, 6.173, 0.544], [0.605, 9.051, 9.684], [2.825, 9.962, 1.591], [4.958, 7.714, 2.151], [2.247, 7.416, 6.548], [5.585, 10.288, 1.034], [0.169, 6.267, 8.112], [3.774, 6.734, 8.195], [1.869, 4.569, 6.616], [3.873, 9.573, 5.853], [8.959, 1.723, 7.731], [8.413, 4.451, 9.012], [6.17, 4.361, 2.417], [8.564, 10.234, 1.749], [2.157, 1.061, 10.057], [9.543, 2.107, 10.369], [2.906, 3.142, 4.692], [0.194, 4.648, 1.23], [4.234, 2.318, 1.888], [2.369, 0.435, 4.394], [5.628, 5.453, 8.609], [4.168, 3.111, 7.739], [8.77, 0.231, 4.883], [9.11, 9.527, 7.299], [7.965, 8.941, 9.93], [3.554, 4.499, 0.14], [2.495, 8.013, 3.771], [9.03, 4.442, 6.566], [8.844, 2.645, 2.923], [6.197, 1.035, 6.638], [10.123, 7.643, 5.086], [7.53, 8.181, 4.038], [0.249, 2.42, 5.341], [5.173, 1.328, 3.877], [6.639, 3.591, 4.698], [9.662, 7.334, 0.463]]}}, "run_times": ["melt and quench on the learned potential PET-MAD-S 1.6 (with VASP's single points, to correct its pressure), 6 runs (97 to 102 atoms): 6,447 to 7,448 s each on 4 vCPUs (AMD EPYC).", "r²SCAN+rVV10 relaxation in VASP, 6 runs (97 to 102 atoms): 280 to 418 s each on 16 vCPUs (AMD EPYC, Intel Xeon).", "r²SCAN response to a field in VASP, 4 runs (100 to 102 atoms): 617 to 903 s each on 16 vCPUs (AMD EPYC, Intel Xeon).", "r²SCAN+rVV10 force constants in VASP, 4 runs (100 to 102 atoms): 332 to 670 s each on 16 vCPUs (AMD EPYC, Intel Xeon).", "r²SCAN+rVV10 elastic constants in VASP, 6 runs (97 to 102 atoms): 542 to 1,172 s each on 16 vCPUs (AMD EPYC, Intel Xeon).", "HSE06 levels in VASP, 4 runs (100 to 102 atoms): 98 to 164 s each on 16 vCPUs (AMD EPYC, Intel Xeon).", "r²SCAN optical spectrum in VASP, 4 runs (100 to 102 atoms): 408 to 582 s each on 16 vCPUs (AMD EPYC, Intel Xeon)."]}